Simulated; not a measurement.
{"material": "amorphous SiO₂/largely crystalline HfO₂ with an oxide layer of 50% Ge and 50% Sr", "family": "dipole layers between amorphous silica and largely crystalline hafnia", "design": {"dopant": "Ge", "codopant": "Sr", "share": 50}, "added_cations_1e14_per_cm2": {"Ge": 3.63, "Sr": 3.63}, "method": "Learned potentials made this structure. NEP89 quenched the two films, and PET-MAD relaxed them, and then, with every mass set to 25 u, melted the middle of the stack at 5000 K, held it at 3200 K for 4.5 ps, cooled it to 1400 K in 9 ps and then to 100 K, and relaxed it. r²SCAN at 500 eV (PAW, Γ point, dipole correction) then relaxed it for up to 12 steps, towards 0.12 eV/Å. Atoms tagged 0 stayed where the potentials put them, and those tagged 2 moved as one body. The undoped stacks' and crystalline oxides' values were calculated beforehand in the DFT code, with the same PAW files. A threshold shift is the vacuum step of a blank, which is the same stack with a layer of HfO₂, less this stack's.", "check_against_measurements": "This method missed its check: for six elements, differences between mean shifts were 0.32 V off, where 0.25 was allowed and predicting no change gives 0.44. That supports a large change's direction, and not its size. The other quantities are unchecked. No measured shift was compared for Ge. Measured with Sr alone, in other stacks: the most negative of five caps of unknown dose (Kirsch et al., Applied Physics Letters, 2008), whose shifts were 0.25 to 0.6 V in size (Sivasubramani et al., VLSI Symposium 2007).", "limits": "There is no silicon channel, gate metal or fixed charge, and the layer was put at the interface by hand. The potentials have no explicit long-range electrostatics. PET-MAD's energies favour large dipoles more than r²SCAN's do, so it probably exaggerates differences between layers. The slab's free faces can set its gap. The melt's height is fixed by an assumed volume for each oxide, which the added thickness mostly repeats.", "note": "This is one small glass. Its step scatters from glass to glass by 0.6 to 1.2 V, depending on the layer, so only the mean of many is a prediction. A state's shares are as the DFT code divides it among the atoms, and another division would give other shares.", "zero_of_the_shifts": "The blank only adds HfO₂ to HfO₂, which should shift nothing, yet its vacuum step lies 0.26 ± 0.05 V from that of the stack with no layer, for an unknown cause. So the zero of these shifts is unsure by about that much, and those from the blank were mostly more negative than the measured ones.", "threshold_shift_of_all_cells_V": {"mean": -0.64, "standard_error": 0.074, "cells": 128, "mean_from_the_stack_with_no_layer": -0.375}, "r2SCAN": {"vacuum_step_hafnia_less_silica_eV": -1.962, "slab_gap_eV": 3.968, "highest_filled_state_shares": {"O": 0.96, "Si": 0.02, "Hf": 0.01, "Sr": 0.0, "Ge": 0.01}, "lowest_empty_state_shares": {"O": 0.43, "Si": 0.0, "Hf": 0.56, "Sr": 0.0, "Ge": 0.0}, "threshold_shift_V": 0.185, "largest_force_left_eV_per_angstrom": 0.091, "dopants": {"Ge": {"effective_coordination_number": 4.07, "oxygen_bond_angstrom": 1.771, "share_of_its_oxygens_on_Si": 0.31, "share_of_its_oxygens_on_Hf": 0.5}, "Sr": {"effective_coordination_number": 6.2, "oxygen_bond_angstrom": 2.634, "share_of_its_oxygens_on_Si": 0.52, "share_of_its_oxygens_on_Hf": 0.57}}, "Si_O_Si_bridges": 42, "oxygens_on_one_Si": 12, "O_O_bonds": 0}, "structure_from_the_learned_potentials": {"cell_angstrom": [10.5, 10.5, 30.0], "elements": "O O Si O Si Si Si O O O O Si O O O O O O O Si O Si O Si O Si Si O O Si O Si O O O O O Si O O Si O Si Si O O Si O O O O Si Si O O O Si O Si O O O O O O O O Si O Si Si O O O O O Hf O O Hf Hf Hf O O Hf O O O O O Hf O O Hf Hf Hf Hf O O O O O Hf O Hf O O O Hf O O O O O O O Hf Hf Hf Hf Hf O Hf Hf O O O O O O Hf O O Hf O O O Hf O O Hf O O O O Sr O Sr Sr O O Ge O Sr O Ge O O Ge O Ge O O O", "tags": "10101110010010010110101010010010010000111011101000000100111001110110001011212111111121122221121212111121122121122222111111212111111121111221111111111111111111111111", "positions_angstrom": [[3.647, 1.322, 10.228], [4.858, 1.587, 7.872], [5.035, 6.933, 9.752], [4.294, 5.002, 6.95], [0.534, 4.084, 11.529], [4.025, 1.999, 11.657], [9.771, 8.047, 14.46], [9.667, 4.363, 6.354], [8.791, 8.791, 8.498], [0.813, 3.102, 12.744], [9.619, 6.216, 8.018], [8.195, 3.984, 6.975], [4.268, 6.103, 10.888], [8.882, 0.385, 5.403], [7.023, 5.058, 6.619], [10.28, 3.377, 10.262], [2.601, 3.229, 6.138], [9.719, 9.587, 14.823], [7.733, 2.676, 10.907], [2.325, 1.642, 6.239], [7.969, 6.723, 12.03], [7.65, 1.052, 6.249], [3.486, 0.98, 16.349], [9.894, 7.629, 8.754], [4.552, 9.584, 11.971], [5.708, 5.776, 7.207], [1.197, 8.036, 6.478], [6.792, 8.812, 12.986], [0.794, 8.129, 8.076], [0.125, 5.529, 6.924], [5.958, 8.13, 10.417], [8.999, 10.402, 8.504], [2.305, 1.253, 7.842], [2.685, 9.396, 14.328], [0.942, 1.291, 5.497], [7.701, 0.554, 7.801], [5.988, 5.991, 8.794], [3.509, 1.893, 8.749], [7.066, 0.03, 11.196], [5.553, 1.782, 12.096], [3.334, 5.045, 11.689], [0.524, 9.231, 5.626], [6.087, 9.267, 11.573], [4.562, 1.762, 15.414], [10.198, 7.819, 12.896], [8.339, 3.732, 8.572], [7.124, 7.245, 13.312], [3.242, 3.494, 8.759], [4.696, 9.592, 7.315], [5.389, 7.23, 6.545], [7.774, 2.646, 6.196], [4.857, 0.524, 6.614], [4.173, 8.086, 7.223], [10.08, 5.308, 12.036], [3.883, 7.493, 8.717], [3.593, 0.827, 5.63], [8.9, 2.694, 9.766], [5.092, 0.528, 14.418], [9.576, 6.796, 11.788], [1.544, 5.079, 7.584], [6.196, 0.616, 5.716], [7.973, 1.637, 13.323], [3.946, 3.569, 11.522], [9.965, 7.397, 10.343], [0.556, 6.672, 5.858], [9.215, 1.053, 9.673], [1.849, 4.948, 11.044], [10.387, 0.167, 5.983], [2.803, 8.039, 6.362], [2.924, 4.26, 7.354], [7.114, 1.541, 11.871], [10.269, 0.291, 7.594], [5.035, 2.721, 21.331], [8.51, 1.02, 21.789], [6.082, 4.465, 22.773], [10.228, 4.612, 16.907], [1.807, 6.212, 23.75], [4.99, 6.251, 21.328], [5.913, 2.081, 16.243], [1.453, 6.102, 20.074], [4.925, 4.964, 14.614], [6.086, 9.894, 18.711], [6.373, 3.713, 14.026], [8.448, 7.902, 21.744], [9.492, 0.963, 23.528], [7.634, 0.647, 18.112], [2.987, 4.528, 20.061], [6.08, 0.965, 22.78], [8.278, 2.713, 23.874], [3.136, 7.963, 23.711], [6.97, 6.218, 22.155], [5.625, 9.339, 16.953], [9.97, 6.431, 19.84], [1.807, 9.709, 23.753], [3.966, 7.95, 21.814], [6.97, 2.714, 22.155], [1.67, 2.732, 20.047], [8.276, 6.207, 23.87], [7.64, 9.851, 20.235], [9.861, 2.407, 18.501], [2.58, 9.797, 21.903], [2.369, 7.98, 20.228], [9.494, 4.464, 23.515], [10.068, 9.424, 19.43], [6.703, 2.642, 17.974], [3.132, 0.961, 23.701], [0.055, 2.705, 22.812], [7.449, 5.891, 20.114], [6.97, 9.715, 22.158], [8.489, 4.38, 21.782], [2.566, 6.188, 21.931], [8.275, 9.709, 23.881], [0.054, 6.211, 22.814], [0.054, 9.709, 22.823], [6.079, 7.965, 22.782], [0.767, 4.458, 24.588], [4.081, 4.484, 21.876], [4.082, 0.977, 21.871], [8.748, 5.814, 16.14], [8.954, 4.491, 19.751], [3.474, 4.924, 17.916], [5.36, 4.118, 18.346], [9.492, 7.963, 23.524], [8.59, 7.905, 19.597], [3.134, 4.465, 23.7], [4.499, 6.601, 18.183], [7.65, 2.652, 20.038], [2.548, 2.744, 18.196], [2.446, 10.053, 18.189], [6.551, 7.968, 19.161], [6.405, 6.076, 18.168], [5.036, 9.709, 21.084], [0.766, 0.963, 24.597], [9.022, 0.865, 19.761], [8.378, 7.049, 17.718], [5.784, 6.497, 13.623], [7.896, 4.364, 17.991], [1.806, 2.71, 23.748], [0.766, 7.958, 24.595], [5.081, 1.222, 18.658], [1.568, 9.844, 19.984], [2.581, 2.719, 21.897], [0.399, 4.215, 20.339], [2.988, 0.999, 20.062], [1.845, 6.043, 18.2], [1.352, 4.582, 14.714], [3.352, 5.352, 13.272], [7.358, 10.325, 15.422], [0.797, 0.848, 13.894], [6.571, 5.675, 16.158], [3.506, 5.451, 15.992], [9.992, 2.876, 16.786], [0.694, 2.294, 15.739], [3.369, 8.29, 16.526], [3.925, 3.09, 14.811], [7.917, 3.127, 14.414], [8.163, 7.414, 14.602], [8.374, 2.368, 16.051], [3.842, 10.24, 13.425], [3.062, 1.202, 12.722], [3.364, 1.128, 18.104], [0.471, 1.1, 20.425], [10.415, 6.917, 15.426], [8.981, 4.484, 14.525]]}, "structure_after_r2SCAN": {"cell_angstrom": [10.5, 10.5, 30.0], "elements": "O O Si O Si Si Si O O O O Si O O O O O O O Si O Si O Si O Si Si O O Si O Si O O O O O Si O O Si O Si Si O O Si O O O O Si Si O O O Si O Si O O O O O O O O Si O Si Si O O O O O Hf O O Hf Hf Hf O O Hf O O O O O Hf O O Hf Hf Hf Hf O O O O O Hf O Hf O O O Hf O O O O O O O Hf Hf Hf Hf Hf O Hf Hf O O O O O O Hf O O Hf O O O Hf O O Hf O O O O Sr O Sr Sr O O Ge O Sr O Ge O O Ge O Ge O O O", "tags": "10101110010010010110101010010010010000111011101000000100111001110110001011212111111121122221121212111121122121122222111111212111111121111221111111111111111111111111", "positions_angstrom": [[3.588, 1.296, 10.216], [4.858, 1.587, 7.872], [4.994, 6.881, 9.753], [4.294, 5.002, 6.95], [0.453, 4.067, 11.536], [3.911, 1.948, 11.666], [9.599, 7.971, 14.492], [9.667, 4.363, 6.354], [8.791, 8.791, 8.498], [0.717, 3.06, 12.733], [9.619, 6.216, 8.018], [8.195, 3.984, 6.975], [4.197, 6.024, 10.847], [8.882, 0.385, 5.403], [7.023, 5.058, 6.619], [10.182, 3.365, 10.291], [2.601, 3.229, 6.138], [9.518, 9.504, 14.887], [7.613, 2.601, 10.859], [2.325, 1.642, 6.239], [7.898, 6.699, 11.99], [7.65, 1.052, 6.249], [3.23, 0.877, 16.295], [9.894, 7.629, 8.754], [4.424, 9.508, 11.934], [5.708, 5.776, 7.207], [1.197, 8.036, 6.478], [6.631, 8.727, 13.006], [0.794, 8.129, 8.076], [0.125, 5.529, 6.924], [5.9, 8.063, 10.44], [8.999, 10.402, 8.504], [2.305, 1.253, 7.842], [2.478, 9.289, 14.232], [0.942, 1.291, 5.497], [7.701, 0.554, 7.801], [5.988, 5.991, 8.794], [3.509, 1.893, 8.749], [6.969, -0.048, 11.197], [5.439, 1.701, 12.089], [3.239, 5.008, 11.674], [0.524, 9.231, 5.626], [5.971, 9.208, 11.581], [4.323, 1.66, 15.378], [10.075, 7.807, 12.933], [8.339, 3.732, 8.572], [7.002, 7.151, 13.263], [3.242, 3.494, 8.759], [4.696, 9.592, 7.315], [5.389, 7.23, 6.545], [7.774, 2.646, 6.196], [4.857, 0.524, 6.614], [4.173, 8.086, 7.223], [10.04, 5.311, 12.076], [3.883, 7.493, 8.717], [3.593, 0.827, 5.63], [8.83, 2.665, 9.769], [4.877, 0.432, 14.392], [9.512, 6.789, 11.787], [1.544, 5.079, 7.584], [6.196, 0.616, 5.716], [7.848, 1.565, 13.283], [3.847, 3.521, 11.574], [9.951, 7.392, 10.352], [0.556, 6.672, 5.858], [9.198, 1.028, 9.694], [1.768, 4.895, 11.005], [10.387, 0.167, 5.983], [2.803, 8.039, 6.362], [2.924, 4.26, 7.354], [6.994, 1.472, 11.838], [10.269, 0.291, 7.594], [4.728, 2.554, 21.302], [8.212, 0.866, 21.759], [5.767, 4.298, 22.741], [9.987, 4.464, 16.89], [1.493, 6.044, 23.718], [4.68, 6.084, 21.302], [5.652, 1.97, 16.238], [1.164, 5.935, 20.029], [4.764, 4.876, 14.598], [5.808, 9.749, 18.655], [6.16, 3.564, 14.029], [8.135, 7.742, 21.717], [9.178, 0.796, 23.495], [7.361, 0.478, 18.068], [2.701, 4.364, 20.028], [5.766, 0.798, 22.748], [7.964, 2.546, 23.842], [2.822, 7.796, 23.679], [6.655, 6.05, 22.122], [5.342, 9.197, 16.905], [9.681, 6.273, 19.831], [1.493, 9.542, 23.721], [3.649, 7.781, 21.788], [6.656, 2.547, 22.123], [1.39, 2.57, 20.008], [7.962, 6.04, 23.838], [7.343, 9.706, 20.215], [9.569, 2.238, 18.461], [2.261, 9.631, 21.873], [2.089, 7.818, 20.184], [9.18, 4.296, 23.482], [9.786, 9.268, 19.403], [6.443, 2.508, 17.96], [2.818, 0.794, 23.668], [-0.259, 2.538, 22.779], [7.153, 5.742, 20.09], [6.656, 9.548, 22.126], [8.178, 4.22, 21.755], [2.256, 6.025, 21.902], [7.961, 9.542, 23.848], [-0.26, 6.044, 22.782], [-0.26, 9.542, 22.791], [5.765, 7.798, 22.749], [0.453, 4.291, 24.555], [3.772, 4.315, 21.851], [3.769, 0.81, 21.842], [8.559, 5.704, 16.116], [8.669, 4.347, 19.737], [3.228, 4.787, 17.889], [5.102, 3.984, 18.316], [9.178, 7.796, 23.491], [8.319, 7.761, 19.569], [2.82, 4.298, 23.667], [4.233, 6.46, 18.174], [7.353, 2.489, 20.01], [2.267, 2.591, 18.158], [2.176, 9.902, 18.132], [6.295, 7.828, 19.108], [6.146, 5.941, 18.128], [4.723, 9.539, 21.064], [0.452, 0.796, 24.564], [8.742, 0.704, 19.731], [8.135, 6.897, 17.701], [5.695, 6.336, 13.542], [7.634, 4.227, 17.967], [1.492, 2.543, 23.716], [0.451, 7.79, 24.563], [4.796, 1.07, 18.632], [1.288, 9.68, 19.926], [2.277, 2.553, 21.871], [0.108, 4.046, 20.307], [2.698, 0.836, 20.024], [1.57, 5.87, 18.169], [1.195, 4.444, 14.709], [3.208, 5.341, 13.253], [7.131, 10.222, 15.42], [0.584, 0.738, 13.817], [6.335, 5.571, 16.119], [3.303, 5.334, 15.971], [9.746, 2.73, 16.758], [0.425, 2.157, 15.681], [3.098, 8.13, 16.456], [3.7, 3.001, 14.781], [7.723, 3.02, 14.393], [8.006, 7.309, 14.58], [8.123, 2.256, 16.024], [3.655, 10.142, 13.365], [2.911, 1.127, 12.676], [3.088, 0.983, 18.049], [0.189, 0.938, 20.391], [10.231, 6.829, 15.455], [8.765, 4.388, 14.493]]}, "run_times": ["melt and quench of 2 cells with the learned potential PET-MAD, 64 runs (164 atoms): 3,518 to 6,139 s each on 4 vCPUs (AMD EPYC).", "r²SCAN relaxation, 128 runs (164 atoms): 112 to 991 s each on 16 vCPUs (AMD EPYC, Intel Xeon).", "HSE06 single point, 4 runs (164 atoms): 433 to 729 s each on 16 vCPUs (AMD EPYC, Intel Xeon)."]}